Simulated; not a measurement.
{"formula": "RbKUCl6", "space_group": "P-31c", "property": "orbital make-up of the electronic states", "method": {"name": "r²SCAN+U (U = 1 eV on uranium), with Löwdin's projections of the states", "program": "dft", "known_error": "We haven't tested it with a U on an f shell, and without a U another choice of orbitals often changes a share by 10 to 60% of itself, and typically moves a centre by 0.1 eV, or by 0.3 for an early metal's d and 0.7 for a metal's p."}, "notes": ["The DFT code projects the states on free atoms' orbitals, made orthogonal by Löwdin's method, and our own script averages over energy, so counts and shares are approximate.", "A shell's centre is the mean energy of the middle 80% of its filled states, over all its element's atoms, and its marks are the means around their 10% and 90% points. Its count includes its share of the bonds, so a formally empty shell has one too.", "Energies are from the valence-band top, and states are counted down to −12 eV, or −17 for Rb 4p, K 3p, U 6d and Cl 3p. A shell may have gaps between its marks, so its centre is a mean and needn't be a level. Weight in a distant band can pull a mark far out, and the centre too.", "The U lowers the filled states of the shell that it acts on and raises the empty ones, so these figures depend on its size.", "In reality the 5f states of U are much changed by spin–orbit coupling and by correlation, which are left out, so their figures are only a rough guide.", "The shares of the highest filled and the lowest empty state are means over any states that are degenerate with them. Those within 0.3 eV can differ, since a flatter band nearby can outweigh that state.", "The rest of the states lies in shells that aren't named, such as most elements' outer s, or in no orbital, as between the atoms. Most metals' empty p shells aren't projected on, so their neighbours' counts and shares take in part of that weight.", "The d shell of U is wide enough to take in part of the neighbours' states, so its weight in the filled states can be too high.", "These states are calculated without spin–orbit coupling, which would split Rb 4p.", "The remaining notes are on the crystal's structure and ground state.", "The ground state's moments on uranium are the spins alone, without the orbital moments that spin–orbit coupling brings. The real moments on uranium, and their order, may be quite different, or they may vanish.", "In our tests on UO₂, CeO₂ and CeF₃, the gap in r²SCAN+U was about 1 to 3 eV too narrow (against the measured gaps in Chen and Kaltsoyannis, J. Phys. Chem. C 126, 11426, 2022; Lukens et al., Chemical Science, 2023; and Itoh et al., Journal of Luminescence, 2009).", "With spin–orbit coupling a gap in r²SCAN+U is usually too narrow, so it needn't be nearer the real one than the gap without.", "r²SCAN+U can choose the wrong magnetic order, or give one to a crystal that really has none."], "caution": "The crystal's structure or ground state is in some doubt; see the notes after the results.", "values": {"filled_shells": {"Rb 4p": {"electrons_per_atom": 6.0, "centre_eV": -9.73, "lower_mark_eV": -9.8, "upper_mark_eV": -9.7}, "K 3p": {"electrons_per_atom": 6.0, "centre_eV": -12.4, "lower_mark_eV": -12.4, "upper_mark_eV": -12.4}, "U 6d": {"electrons_per_atom": 2.1, "centre_eV": null, "lower_mark_eV": null, "upper_mark_eV": -2.8}, "U 5f": {"electrons_per_atom": 2.7, "centre_eV": -0.77, "lower_mark_eV": -2.3, "upper_mark_eV": 0.0}, "Cl 3p": {"electrons_per_atom": 5.5, "centre_eV": -2.32, "lower_mark_eV": -3.3, "upper_mark_eV": -1.6}}, "shares_within_0.3_eV_of_the_valence_band_top_percent": {"U 5f": 85, "Cl 3p": 14, "the rest": 1}, "shares_within_0.3_eV_of_the_conduction_band_bottom_percent": {"U 5f": 86, "Cl 3p": 12, "the rest": 2}, "shares_of_the_highest_filled_state_percent": {"U 5f": 83, "Cl 3p": 16, "the rest": 1}, "shares_of_the_lowest_empty_state_percent": {"U 5f": 87, "Cl 3p": 10, "the rest": 3}, "other_spins_edge_below_the_valence_band_top_eV": 1.53, "other_spins_edge_above_the_conduction_band_bottom_eV": 0.9, "top_and_bottom_have_opposite_spins": false}, "structure": {"cell": {"a": 7.698, "c": 12.971}, "sites": [["Rb", "2b", 0, 0, 0], ["K", "2c", "1/3", "2/3", 0.25], ["U", "2d", "2/3", "1/3", 0.25], ["Cl", "12i", 0.0486, 0.3904, 0.6329]], "relaxed_in": "r²SCAN+U (U = 1 eV on uranium)", "starting_structure": "a calculated one from the Alexandria database"}, "ground_state": {"method": "r²SCAN+U", "program": "dft", "energy_above_hull_meV_per_atom": 16, "magnetic_order": "ferromagnetic", "kind_of_order_is_decided_in_this_method": false}, "notes_on_the_results": {"notes": ["Part of U 6d lies far down, among the s bands, which pull its lower mark down to −14.6 eV, and can pull its centre too, which comes out at −5.13 eV, so neither is given as a value.", "The highest energy at which Rb 4p holds most of the states is −9.71 eV, and the next band begins 6.15 eV above that. The highest energy at which K 3p holds most of the states is −12.36 eV, and the next band begins 2.60 eV above that.", "The remaining notes are on the crystal's structure and ground state.", "The magnetic order is undecided, since the lowest states are too close to rank with confidence. The spins lie 7.7 Å or more apart and hardly couple, so they would be paramagnetic at all but the lowest temperatures.", "The electrons with a U may settle in several states, and this is the lowest that a search found in this cell."]}, "run_times": {"this_property": ["r²SCAN+U single point with density of states (18 atoms, 48 k-points, 405-point k-mesh for the density of states, spin-polarised): 57 s on 16 vCPUs (AMD EPYC)."]}}